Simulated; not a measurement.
{"series": "The step along [01-1] (that of faces tilted towards (111)) between (211) terraces, on the (322) faces of bcc crystals", "what_changes": "the crystal", "about": "These values are gathered from the members' own records, and the series may have further members that aren't given here. A pair of members is compared in the methods that have both. The methods disagree on it if two put it in opposite orders, each by more than any stated margin, and it's otherwise too close to tell if one is within that margin. Signs are counted likewise. A percentage is null where the mean size is within the margin. Agreement between methods doesn't show that they're right.", "quantities": [{"quantity": "the step's energy, in meV/Å", "methods_and_checks": ["Single points in VASP on PBEsol's structures, each stretched to the method's own bulk lattice, at 0 K and with no reconstruction. The slabs are about 18 Å thick, with 0.3 eV of smearing. The method missed our check against 13 measured step energies: r²SCAN+rVV10 was within 20% on Cu, Ag, Pt and Pb, but far off on TiN(111) and Nb(110). Its dipoles were 28% and 76% under two measured ones."], "members": [{"member": "Mo", "note": "The thinner slab moves PBEsol's dipole of 0.123 debye by 0.046, so the dipoles are only rough.", "r²SCAN+rVV10": 82.1, "PBEsol": 78.4, "RPBE": 69.6, "LDA": 80.7}, {"member": "W", "note": "A numerical check moves PBEsol's 431 meV by 73 meV, so the values may be off by about as much. In r²SCAN+rVV10, spin lowers the thinner slab by 7 meV for each period of step, so that method's values, which are without spin, aren't of its lowest state. The other methods weren't tried with spin.", "r²SCAN+rVV10": 102.4, "PBEsol": 96.6, "RPBE": 86.7, "LDA": 97.9}], "agreement": {"margin": 3.0, "all methods": {"on_each_member's_sign": {"agree": 2, "disagree": 0}, "on_each_pair's_order": {"agree": 1, "disagree": 0}}, "PBEsol against r²SCAN+rVV10": {"on_each_member's_sign": {"agree": 2, "disagree": 0}, "on_each_pair's_order": {"agree": 1, "disagree": 0}, "mean_difference": -4.75, "mean_absolute_difference_as_percent_of_the_mean_size": 5.1, "mean_absolute_difference_in_changes_between_members_as_percent_of_their_mean_size": 10.3}, "RPBE against r²SCAN+rVV10": {"on_each_member's_sign": {"agree": 2, "disagree": 0}, "on_each_pair's_order": {"agree": 1, "disagree": 0}, "mean_difference": -14.1, "mean_absolute_difference_as_percent_of_the_mean_size": 15.3, "mean_absolute_difference_in_changes_between_members_as_percent_of_their_mean_size": 15.8}, "LDA against r²SCAN+rVV10": {"on_each_member's_sign": {"agree": 2, "disagree": 0}, "on_each_pair's_order": {"agree": 1, "disagree": 0}, "mean_difference": -2.95, "mean_absolute_difference_as_percent_of_the_mean_size": 3.2, "mean_absolute_difference_in_changes_between_members_as_percent_of_their_mean_size": 15.3}}}, {"quantity": "the step's dipole, in debye for each period", "methods_and_checks": ["Single points in VASP on PBEsol's structures, each stretched to the method's own bulk lattice, at 0 K and with no reconstruction. The slabs are about 18 Å thick, with 0.3 eV of smearing. The method missed our check against 13 measured step energies: r²SCAN+rVV10 was within 20% on Cu, Ag, Pt and Pb, but far off on TiN(111) and Nb(110). Its dipoles were 28% and 76% under two measured ones."], "members": [{"member": "Mo", "note": "The thinner slab moves PBEsol's dipole of 0.123 debye by 0.046, so the dipoles are only rough.", "r²SCAN+rVV10": 0.129, "PBEsol": 0.123, "RPBE": 0.117, "LDA": 0.12}, {"member": "W", "note": "A numerical check moves PBEsol's 431 meV by 73 meV, so the values may be off by about as much. In r²SCAN+rVV10, spin lowers the thinner slab by 7 meV for each period of step, so that method's values, which are without spin, aren't of its lowest state. The other methods weren't tried with spin.", "r²SCAN+rVV10": 0.176, "PBEsol": 0.171, "RPBE": 0.166, "LDA": 0.167}], "agreement": {"margin": 0.02, "all methods": {"on_each_member's_sign": {"agree": 2, "disagree": 0}, "on_each_pair's_order": {"agree": 1, "disagree": 0}}, "PBEsol against r²SCAN+rVV10": {"on_each_member's_sign": {"agree": 2, "disagree": 0}, "on_each_pair's_order": {"agree": 1, "disagree": 0}, "mean_difference": -0.0055, "mean_absolute_difference_as_percent_of_the_mean_size": 3.6, "mean_absolute_difference_in_changes_between_members_as_percent_of_their_mean_size": 2.1}, "RPBE against r²SCAN+rVV10": {"on_each_member's_sign": {"agree": 2, "disagree": 0}, "on_each_pair's_order": {"agree": 1, "disagree": 0}, "mean_difference": -0.011, "mean_absolute_difference_as_percent_of_the_mean_size": 7.2, "mean_absolute_difference_in_changes_between_members_as_percent_of_their_mean_size": 4.3}, "LDA against r²SCAN+rVV10": {"on_each_member's_sign": {"agree": 2, "disagree": 0}, "on_each_pair's_order": {"agree": 1, "disagree": 0}, "mean_difference": -0.009, "mean_absolute_difference_as_percent_of_the_mean_size": 5.9, "mean_absolute_difference_in_changes_between_members_as_percent_of_their_mean_size": 0.0}}}]}